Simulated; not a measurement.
{"reaction": "SiF3(NEt2) → SiF3 + NEt2", "what": "Loss of NEt2 from (diethylamino)trifluorosilane as a radical, in the gas", "ligands": {"NEt2": "diethylamido"}, "about": "Each species is calculated as one uncharged molecule in vacuum, in its lowest form found, whatever its form in a real solid, liquid or vapour. Molecules are chosen to fill series, and some have never been made.", "series": ["Loss of X from SiF3X as a radical, in the gas", "Loss of NEt2 from Si(NEt2)Z3 as a radical, in the gas"], "method": {"program": "The DFT code, in Gaussian basis sets, with all electrons and scalar relativity (X2C).", "structures": "Shapes, conformers and spins were searched with the learned potential OrbMol-v2. The lowest few of each spin were then relaxed in PBE0-D3(BJ), which also gave the harmonic vibrations. That used x2c-TZVPPall on C and H, and the energies' basis on other atoms.", "energies": "Single points on those structures, each with a search for lower electronic states, in x2c-TZVPPall (quadruple zeta from K on) with added diffuse functions, and with no counterpoise correction. Open shells are unrestricted, and so is a singlet where that lowers it. Each species has the spin that is lowest in ωB97M-V, which is the main method. ωB97M(2) is a double hybrid.", "CCSD(T)": "On restricted Hartree–Fock orbitals, in x2c-TZVPPall, plus MP2's change on going to x2c-QZVPPall with added diffuse functions. Hf to Hg instead have cc-pwCVTZ-PP and cc-pwCVQZ-PP, with core potentials. The valence is correlated, with any shells just under it, and the rest is frozen. It isn't extrapolated to a complete basis.", "thermal_terms": "An ideal gas at 1 bar, of rigid rotors with PBE0-D3(BJ)'s unscaled harmonic vibrations. The entropy of modes under about 100 cm⁻¹ is damped by Grimme's formula. Only one conformer counts, so entropies and free energies of floppy molecules are rough. All the methods share these terms, and the spin–orbit shift.", "charges_and_bond_orders": "Intrinsic charges and spin populations come from the DFT code's own form of intrinsic atomic orbitals, and bond orders are Wiberg–Mayer indices in similar orbitals.", "spin_orbit_coupling": "Only degenerate radicals' first-order lowering is counted, from their PBE0 orbitals, or for a free atom from the DFT code's built-in PBE atom."}, "check_against_measurements": "This reaction counts as unchecked, as the check had too few cases like it. On 36 measured main-group bond enthalpies (nearly all to H, halogens or alkyls, and none of them to Ga or In), ωB97M-V is off by a mean of 10 kJ/mol (3.1%), and passes the marks that were set beforehand.", "check_of_the_search": "Of 139 random reactions that were searched again, with 2.5 times the effort and other random starts, 0 of 263 species and 2 of 32 saddles came out over 4 kJ/mol lower. The largest fall in a barrier was 41 kJ/mol (13%). The reaction enthalpies moved by a mean of 0.1 kJ/mol (0.04%). That leaves out 1 whose repeat hadn't ended.", "products_less_reactants": {"enthalpy_at_298_K_kJ_per_mol": {"ωB97M-V": 442.8, "PBE0-D3(BJ)": 416.5, "r²SCAN-D4": 402.4, "ωB97M(2)": 441.3, "CCSD(T)": 443.6}, "agreement": "The 5 values agree on its sign. They span 41 kJ/mol, or 9% of ωB97M-V's.", "its_parts_kJ_per_mol": {"ωB97M-V electronic energy": 458.7, "spin–orbit shift": 0.0, "PBE0-D3(BJ) zero-point energy": -18.0, "heating to 298 K": 2.2}, "PBE0-D3(BJ)_entropy_at_298_K_J_per_mol_K": 186, "ωB97M-V_Gibbs_energy_at_1_bar_kJ_per_mol": {"298 K": 387, "500 K": 348, "700 K": 310}, "D3(BJ)_dispersion's_part_of_PBE0's_value_kJ_per_mol": 14.8}, "the_broken_bond_in_PBE0-D3(BJ)": {"ligand": "NEt2", "distances_Å": {"Si–N": 1.671}, "bond_order": 0.9, "relaxed_force_constant_N_per_m": 528, "ligand's_intrinsic_charge_e": -0.32, "ligand's_Bader_charge_e": -0.73, "electronic_energy_to_part_the_unrelaxed_fragments_kJ_per_mol": 451, "their_relaxation_afterwards_kJ_per_mol": {"the rest": -2, "the ligand": -18}}, "ceilings_on_the_rate": {"method": "A rough ceiling, as no path was searched: the equilibrium constant, times the rate at which the two products would rejoin if every collision of hard spheres 5 Å across did so, and at most kT/h. A barrier to rejoining, a change of spin or the need to line up makes the real rate lower, perhaps by powers of ten. It's the forward rate alone, in the high-pressure limit, so a small molecule at a reactor's pressure can be far slower, and a surface far faster. The rates aren't checked against measurements, and an error of 10 kJ/mol changes one 8-fold at 300 °C. The methods share their entropies, whose error can be tenfold too, and isn't in the spread.", "200 °C": {"log10_of_the_rate_per_s": {"ωB97M-V": -29.2, "PBE0-D3(BJ)": -26.3, "r²SCAN-D4": -24.8, "ωB97M(2)": -29.1, "CCSD(T)": -29.3}, "spread_across_methods_in_powers_of_ten": 4.5, "in_ωB97M-V": {"set_by": "the products' parting", "ΔH_kJ_per_mol": 442, "log10_of_the_prefactor_of_exp(−ΔH/RT)_per_s": 19.5}}, "300 °C": {"log10_of_the_rate_per_s": {"ωB97M-V": -20.7, "PBE0-D3(BJ)": -18.3, "r²SCAN-D4": -17.0, "ωB97M(2)": -20.6, "CCSD(T)": -20.8}, "spread_across_methods_in_powers_of_ten": 3.8, "in_ωB97M-V": {"set_by": "the products' parting", "ΔH_kJ_per_mol": 441, "log10_of_the_prefactor_of_exp(−ΔH/RT)_per_s": 19.5}}, "400 °C": {"log10_of_the_rate_per_s": {"ωB97M-V": -14.7, "PBE0-D3(BJ)": -12.7, "r²SCAN-D4": -11.6, "ωB97M(2)": -14.6, "CCSD(T)": -14.8}, "spread_across_methods_in_powers_of_ten": 3.2, "in_ωB97M-V": {"set_by": "the products' parting", "ΔH_kJ_per_mol": 440, "log10_of_the_prefactor_of_exp(−ΔH/RT)_per_s": 19.4}}}, "species": [{"species": "SiF3(NEt2)", "name": "(diethylamino)trifluorosilane", "formula": "C4H10F3NSi", "spin": "singlet", "starts_relaxed": {"by the learned potential": 32, "by DFT, until clearly higher": 3}, "in_PBE0-D3(BJ)": {"bonds_to_the_centre": [{"ligand": "F", "count": 3, "distances_Å": {"Si–F": 1.578}, "bond_order": 0.68, "relaxed_force_constant_N_per_m": 564, "ligand's_intrinsic_charge_e": -0.55}, {"ligand": "NEt2", "count": 1, "distances_Å": {"Si–N": 1.671}, "bond_order": 0.9, "relaxed_force_constant_N_per_m": 528, "ligand's_intrinsic_charge_e": -0.32}], "angles_degrees": {"F–Si–F": [105, 110], "F–Si–N": [110, 116]}, "centre's_charge_e": {"intrinsic": 1.98, "Bader": 3.29}, "dipole_moment_D": 3.11, "highest_filled_level_eV": -7.19, "orbital_gap_eV": 6.89, "zero_point_energy_kJ_per_mol": 392.7, "entropy_at_298_K_J_per_mol_K": 434, "strongest_harmonic_infrared_bands_[cm⁻¹,km/mol]": [[856, 114], [949, 168], [982, 242], [1077, 114], [1216, 107]], "atoms_Å": "Si 0.000 0.000 0.000; F -0.867 -0.446 -1.241; F -0.095 -1.208 1.017; F 1.519 0.081 -0.417; C 0.330 2.270 2.783; C 0.362 2.403 1.270; N -0.523 1.477 0.578; C -1.942 1.812 0.581; C -2.302 2.890 -0.425; H -0.673 2.433 3.180; H 0.992 3.006 3.244; H 0.656 1.276 3.092; H 0.097 3.424 0.977; H 1.380 2.244 0.908; H -2.240 2.120 1.589; H -2.521 0.910 0.364; H -3.367 3.124 -0.369; H -2.075 2.556 -1.439; H -1.750 3.812 -0.240"}}, {"species": "SiF3", "name": "silicon trifluoride", "formula": "F3Si", "spin": "doublet", "⟨S²⟩_in_ωB97M-V": 0.751, "starts_relaxed": {"by the learned potential": 16, "by DFT, until clearly higher": 3}, "in_PBE0-D3(BJ)": {"bonds_to_the_centre": [{"ligand": "F", "count": 3, "distances_Å": {"Si–F": 1.581}, "bond_order": 0.73, "relaxed_force_constant_N_per_m": 555, "ligand's_intrinsic_charge_e": -0.54}], "angles_degrees": {"F–Si–F": [108]}, "centre's_charge_e": {"intrinsic": 1.63, "Bader": 2.55}, "centre's_intrinsic_spin_population": 0.83, "dipole_moment_D": 1.11, "highest_filled_level_eV": -7.92, "orbital_gap_eV": 4.48, "zero_point_energy_kJ_per_mol": 22.1, "entropy_at_298_K_J_per_mol_K": 283, "strongest_harmonic_infrared_bands_[cm⁻¹,km/mol]": [[282, 20], [399, 58], [826, 75], [954, 371]], "atoms_Å": "Si 0.000 0.000 0.000; F -1.015 0.765 0.940; F -0.079 0.652 -1.438; F 1.459 0.234 0.562"}}, {"species": "NEt2", "name": "diethylaminyl radical", "formula": "C4H10N", "smiles": "CC[N]CC", "spin": "doublet", "⟨S²⟩_in_ωB97M-V": 0.754}], "run_times": ["search over shapes, conformers and spins, with the learned potential OrbMol-v2, 3 runs (4 to 19 atoms): 29 to 72 s each on 4 vCPUs (AMD EPYC).", "PBE0-D3(BJ) relaxations and vibrations, in the DFT code (19 atoms): 149 s on 8 vCPUs (AMD EPYC).", "single points in four functionals, with PBE0's charges and bond orders, in the DFT code (19 atoms): 83 s on 8 vCPUs (AMD EPYC).", "PBE0-D3(BJ) relaxations and vibrations, in the DFT code, 2 runs (4 to 15 atoms): 34 to 48 s each on 4 vCPUs (AMD EPYC).", "single points in four functionals, with PBE0's charges and bond orders, in the DFT code, 2 runs (4 to 15 atoms): 13 to 64 s each on 4 vCPUs (AMD EPYC).", "CCSD(T) in a triple-zeta basis, and MP2 in a quadruple-zeta one, in the DFT code, 2 runs (15 to 19 atoms): 129 to 418 s each on 16 vCPUs (AMD EPYC).", "CCSD(T) in a triple-zeta basis, and MP2 in a quadruple-zeta one, in the DFT code (4 atoms): 16 s on 4 vCPUs (AMD EPYC).", "PBE0-D3(BJ) single points of the two unrelaxed fragments, in the DFT code (4 atoms): 8 s on 4 vCPUs (AMD EPYC)."]}